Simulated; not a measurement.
{"material": "amorphous Zr₅₆Hf₄₄ oxide", "family": "amorphous high-κ oxides", "design": {"base": "Hf", "second": "Zr", "second_percent": 56, "third": null, "third_percent": 0, "fourth": null, "fourth_percent": 0, "nitrogen": 0}, "nominal_atomic_percent": {"Hf": 14.67, "O": 66.67, "Zr": 18.67}, "method": "One cell of this glass, which learned potentials quenched from the melt and DFT then relaxed. One cell's values scatter about the glass's. Springs kept the hot anions from pairing. So fast a quench leaves more disorder than a real glass has, and the composition may really crystallise or unmix. VASP then calculated the cells in r²SCAN+rVV10 at one k-point, without spin. A cell counts as relaxed if no force is over 0.15 eV/Å. A learned potential proposes how the ions follow a strain or a field, and directions in which it slides are pinned. That can leave one cell's modulus a fifth too high. The moduli are Voigt's averages, an upper bound. Neighbours are counted within 1.32 times the cation's usual distance to its three nearest anions, and their means are over the cations. The mean bond length averages each kind of bond's median. The formation energy is from the elements' crystals and molecules, whose runs had their own cutoff and k-meshes, with no correction. The electrons' responses are plain r²SCAN's. The spectrum is of independent electrons on a finer mesh, with the empty bands raised by HSE06's shift. Tauc's line is fitted where α is 30,000 to 200,000 per cm, and no gap is given where it ends well below the cells' lowest transitions. The index is at 633 nm, from ε∞ in a finite field, with that spectrum's dispersion.", "check_against_measurements": {"summary": "Against measurements on dense films and bulk glasses of oxides and oxynitrides, this method's mean error, and its root-mean-square error in a change, were: density 1% low and 5% (45 cases); Young's modulus 18% low and 21% (29 cases); index 1% high and 3% (34 cases); dielectric constant κ 3% low and 37% (76 cases); Tauc gap 13% low and 23% (31 cases, and 1 with no value). Over amorphous materials of all sorts, they were 1% high and 2% for 50 bond lengths, and 1% high and 13% for 53 coordination numbers. No formation energy or thermal conductivity was compared.", "properties": {"density": {"bar": "met", "least_change_taken_as_resolved": "12%"}, "Young's modulus": {"bar": "missed, with an error in a change of 21% (23% among films), against a bar of 11% and 64% for predicting no change", "least_change_taken_as_resolved": "26%"}, "refractive index": {"bar": "missed, with an error in a change of 4.1% among films, against a bar of 3.5% and 19% for predicting no change", "least_change_taken_as_resolved": "7%"}, "dielectric constant κ": {"bar": "missed, with an error in a change of 37% (45% among films), against a bar of 15% and 90% for predicting no change", "least_change_taken_as_resolved": "57%"}, "Tauc gap": {"bar": "missed, with an error in a change of 23%, against a bar of 9% and 39% for predicting no change", "least_change_taken_as_resolved": "26%"}, "mean bond length": {"bar": "missed, with an error in a change of 2.7% among films, against a bar of 2% and 22% for predicting no change", "least_change_taken_as_resolved": "4%"}, "mean coordination number": {"bar": "missed, with an error in a change of 13% (15% among films), against a bar of 10% and 69% for predicting no change", "least_change_taken_as_resolved": "17%"}}}, "known_limit": "In the comparison with measurements, five of nine films with much La or Zr had a calculated κ of 1.6 to 1.8 times the measured one, though two of LaLuO₃ had a third too little. So a rise in κ that comes from adding either may not be real.", "atoms_in_the_cell": {"Hf": 15, "O": 68, "Zr": 19}, "density_g_per_cm3": 7.421, "mean_coordination": 6.706, "mean_bond_length_angstrom": 2.126, "formation_energy_ev_per_atom": -3.688, "static_dielectric_constant": 23.049, "refractive_index": 2.176, "tauc_gap_ev": 5.033, "electronic_dielectric_constant": 4.579, "hse06_gap_between_levels_at_gamma_ev": 5.119, "failures": ["It gave no elastic constants. They came out unstable, which this method's noise can cause."], "structure_from_the_learned_potential": {"cubic_cell_side_angstrom": 10.748, "positions_angstrom": {"Hf": [[1.581, 7.285, 9.651], [4.653, 4.518, 0.115], [5.079, 2.866, 7.891], [9.639, 7.078, 7.707], [1.629, 3.749, 4.506], [7.225, 8.284, 9.66], [6.135, 8.732, 4.976], [6.66, 6.433, 2.431], [8.039, 10.714, 7.489], [2.682, 2.061, 9.929], [0.245, 1.004, 5.944], [3.034, 8.447, 6.279], [4.515, 7.63, 0.482], [6.999, 9.777, 2.08], [8.542, 3.283, 7.029]], "O": [[8.988, 3.824, 8.974], [0.467, 0.928, 0.889], [10.107, 10.482, 4.51], [5.79, 9.221, 0.356], [2.146, 7.61, 4.584], [4.216, 9.595, 5.135], [7.144, 3.39, 5.523], [5.432, 2.642, 10.069], [9.081, 8.898, 10.241], [4.89, 7.468, 6.276], [7.984, 5.123, 3.278], [0.394, 8.335, 8.377], [10.533, 2.724, 7.156], [8.158, 2.751, 0.306], [3.181, 9.681, 7.783], [2.102, 2.009, 5.971], [8.394, 1.727, 3.305], [5.374, 5.741, 3.886], [3.274, 4.972, 4.832], [7.033, 2.107, 8.038], [4.973, 1.977, 5.943], [7.997, 7.96, 1.829], [0.566, 6.706, 0.611], [4.019, 1.218, 8.541], [5.782, 4.852, 9.114], [3.555, 0.463, 0.275], [6.445, 6.749, 0.227], [0.445, 2.029, 4.121], [9.009, 0.828, 9.461], [10.255, 7.134, 3.092], [6.059, 2.883, 3.203], [1.118, 1.01, 9.189], [5.674, 8.248, 2.933], [4.989, 4.571, 6.768], [6.605, 10.377, 9.058], [8.925, 10.327, 1.681], [3.133, 8.757, 10.242], [6.28, 0.862, 1.254], [3.13, 8.152, 1.966], [8.674, 1.389, 6.085], [7.493, 7.256, 4.636], [8.174, 6.541, 9.035], [1.025, 3.466, 10.076], [3.547, 6.131, 10.041], [6.442, 4.451, 1.145], [1.675, 10.102, 5.526], [0.566, 9.516, 2.507], [5.306, 7.963, 8.899], [7.383, 10.048, 3.978], [3.517, 2.685, 3.79], [9.031, 5.325, 6.615], [10.513, 4.666, 3.974], [0.357, 5.856, 8.665], [4.492, 5.947, 1.654], [10.146, 3.121, 1.764], [8.189, 8.662, 7.75], [3.152, 3.641, 8.625], [0.825, 9.095, 0.003], [10.119, 7.607, 5.78], [5.231, 0.587, 3.692], [3.435, 3.102, 0.877], [10.122, 10.474, 7.323], [8.976, 5.303, 0.92], [1.962, 5.038, 2.671], [2.859, 0.389, 2.837], [6.569, 10.409, 6.211], [1.241, 4.756, 6.163], [2.713, 6.929, 7.744]], "Zr": [[4.433, 1.629, 2.141], [7.918, 3.39, 2.269], [4.585, 6.253, 7.928], [1.109, 4.122, 7.936], [10.224, 0.88, 2.74], [3.434, 0.761, 4.925], [0.404, 8.749, 4.437], [6.895, 1.326, 4.752], [0.027, 5.207, 1.99], [10.214, 2.355, 10.519], [10.606, 10.171, 9.271], [6.973, 1.389, 10.175], [7.758, 4.93, 10.165], [9.946, 8.394, 1.321], [3.359, 6.354, 3.385], [5.074, 3.945, 4.784], [4.411, 10.045, 9.196], [9.135, 6.075, 4.711], [2.275, 9.855, 1.312]]}}, "structure_relaxed_by_dft": {"cubic_cell_side_angstrom": 10.715, "positions_angstrom": {"Hf": [[1.746, 7.298, 9.656], [4.617, 4.546, 0.08], [5.128, 2.888, 8.034], [9.692, 7.194, 7.711], [1.671, 3.629, 4.713], [7.238, 8.283, 9.547], [6.003, 8.56, 4.83], [6.782, 6.421, 2.376], [7.932, 10.708, 7.419], [2.73, 2.102, 10.011], [0.223, 0.893, 5.85], [2.916, 8.221, 6.065], [4.57, 7.827, 0.581], [7.044, 9.8, 1.962], [8.478, 3.272, 7.059]], "O": [[9.209, 3.816, 8.999], [0.553, 0.946, 1.007], [9.946, 10.389, 4.477], [5.921, 9.399, 0.255], [1.923, 7.413, 4.469], [4.052, 9.093, 4.636], [7.511, 4.229, 5.578], [5.467, 2.563, 10.163], [9.143, 8.753, 10.152], [4.874, 7.335, 6.202], [8.256, 4.988, 3.01], [0.582, 8.429, 8.2], [10.387, 2.61, 6.949], [8.071, 2.875, 0.213], [3.571, 9.905, 7.026], [2.078, 1.711, 5.93], [8.35, 1.746, 3.477], [5.349, 5.679, 3.713], [3.238, 5.065, 4.828], [7.079, 2.225, 8.171], [5.258, 2.077, 6.027], [8.128, 8.112, 1.859], [0.872, 6.506, 0.734], [3.978, 1.246, 8.577], [5.908, 4.866, 9.135], [3.456, 0.623, 0.573], [6.493, 6.864, 0.226], [0.387, 1.994, 4.075], [9.0, 0.823, 9.411], [10.192, 6.942, 3.081], [6.027, 2.87, 3.437], [1.235, 0.828, 9.275], [5.671, 8.193, 2.631], [4.931, 4.543, 6.84], [6.554, 10.437, 8.924], [8.582, 0.241, 1.283], [3.262, 8.947, 10.038], [6.173, 1.102, 1.527], [3.044, 8.256, 1.876], [8.321, 1.448, 6.053], [7.398, 7.095, 4.406], [8.095, 6.512, 8.837], [0.988, 3.319, 9.908], [3.656, 6.335, 9.972], [6.465, 4.558, 1.166], [1.534, 9.816, 5.464], [0.265, 9.4, 2.392], [5.397, 8.017, 8.701], [7.253, 9.99, 3.899], [3.471, 2.702, 3.978], [9.546, 5.22, 6.867], [10.561, 4.618, 4.273], [0.34, 6.069, 8.852], [4.382, 6.008, 1.537], [9.956, 3.126, 1.748], [8.213, 8.704, 7.718], [3.489, 3.781, 9.078], [0.869, 8.929, 10.684], [9.85, 7.494, 5.72], [5.023, 0.506, 3.814], [3.453, 3.181, 1.014], [10.001, 10.512, 7.269], [9.121, 5.831, 0.722], [1.87, 4.844, 2.733], [2.643, 0.352, 3.035], [6.424, 10.161, 6.166], [1.685, 4.327, 6.572], [2.733, 7.013, 7.72]], "Zr": [[4.221, 1.664, 2.299], [7.707, 3.185, 2.261], [4.594, 6.238, 7.933], [0.508, 4.221, 8.057], [10.087, 0.821, 2.756], [3.392, 0.427, 5.053], [0.182, 8.552, 4.319], [6.751, 1.167, 4.685], [10.641, 5.083, 2.192], [10.113, 2.248, 10.54], [10.601, 10.101, 9.188], [6.965, 1.268, 10.346], [7.816, 5.0, 10.161], [10.05, 7.897, 1.12], [3.232, 6.264, 3.223], [5.01, 4.033, 4.866], [4.458, 9.974, 8.749], [8.907, 5.712, 4.887], [2.107, 9.988, 1.34]]}}, "run_times": ["melt and quench on the learned potential PET-MAD-S 1.6, 6 runs (102 atoms): 4,083 to 8,525 s each on 4 vCPUs (AMD EPYC, Intel Xeon).", "r²SCAN+rVV10 relaxation in VASP, 6 runs (102 atoms): 311 to 1,304 s each on 16 vCPUs (AMD EPYC, Intel Xeon).", "r²SCAN response to a field in VASP, 4 runs (102 atoms): 1,304 to 2,703 s each on 16 vCPUs (AMD EPYC, Intel Xeon).", "r²SCAN+rVV10 force constants in VASP, 4 runs (102 atoms): 494 to 635 s each on 16 vCPUs (AMD EPYC, Intel Xeon).", "r²SCAN+rVV10 elastic constants in VASP, 5 runs (102 atoms): 901 to 1,214 s each on 16 vCPUs (AMD EPYC, Intel Xeon).", "HSE06 levels in VASP, 4 runs (102 atoms): 177 to 217 s each on 16 vCPUs (AMD EPYC, Intel Xeon).", "r²SCAN optical spectrum in VASP, 4 runs (102 atoms): 683 to 1,118 s each on 16 vCPUs (AMD EPYC, Intel Xeon).", "r²SCAN+rVV10 elastic constants in VASP, with no result: 856 s on 16 vCPUs (AMD EPYC)."]}